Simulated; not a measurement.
{"series": "Decomposition of Rh(C2H4)2(L) in the gas", "what_changes": "the ligand L", "about": "These values are gathered from the members' own records, and the series may have further members that aren't given here. A pair of members is compared in the methods that have both. The methods disagree on it if two put it in opposite orders, each by more than any stated margin, and it's otherwise too close to tell if one is within that margin. Signs are counted likewise. A percentage is null where the mean size is within the margin. Agreement between methods doesn't show that they're right.", "quantities": [{"quantity": "log10 of the forward rate per second of the first step of decomposition, or of a ceiling on it, at 300 °C", "methods_and_checks": ["Single points in Gaussian bases in the DFT code, on PBE0-D3(BJ) structures, for the single steps that a search with the learned potential OrbMol-v2 found likeliest. Saddles have transition-state theory's rates, and bonds that break without one a ceiling, from rejoining at every collision. The rates are for 10 Pa of the vapour in 100 Pa of N2, and are forward ones alone, so less is lost where the products rejoin. Surfaces, chains and routes of several steps aren't counted, and can be far faster. Against 5 measured rates of silanes' and aluminium alkyls' eliminations at high pressure, the rates were off by a mean factor of 18.1 in ωB97M-V, 19.8 in PBE0-D3(BJ) and 86.0 in r²SCAN-D4. As free-energy barriers, in ωB97M-V, 8 differences between them of over 0.2 eV (0.68 on average) were 29% off, and 100% had the right sign. So ωB97M-V missed our pass mark (tenfold, with differences under 50% off and 85% right in sign). No transition metal's rate was checked, nor the slowing at low pressure."], "members": [{"member": "Rh(C2H4)2(acac)", "note": "In ωB97M-V at 300 °C the fastest is Rh(C2H4)2(acac) → Rh(C2H4)(acac) + C2H4, which has only a ceiling. It's for single molecules, with no oligomer counted. Its own record has doubts.", "ωB97M-V": 4.4, "PBE0-D3(BJ)": 3.3, "r²SCAN-D4": 2.0, "ωB97M(2)": 2.2, "CCSD(T)": 2.5}, {"member": "Rh(C2H4)2Cp", "note": "In ωB97M-V at 300 °C the fastest is Rh(C2H4)2Cp → Rh(C2H4)Cp + C2H4, which has only a ceiling. It's for single molecules, with no oligomer counted. Its own record has doubts.", "ωB97M-V": 3.8, "PBE0-D3(BJ)": 2.6, "r²SCAN-D4": 1.7, "ωB97M(2)": 1.7, "CCSD(T)": 2.4}], "agreement": {"margin": 0.5, "all methods": {"on_each_member's_sign": {"agree": 2, "disagree": 0}, "on_each_pair's_order": {"agree": 0, "disagree": 0, "too_close_to_tell": 1}}, "PBE0-D3(BJ) against ωB97M-V": {"on_each_member's_sign": {"agree": 2, "disagree": 0}, "on_each_pair's_order": {"agree": 1, "disagree": 0}, "mean_difference": -1.15, "mean_absolute_difference_as_percent_of_the_mean_size": 28.0, "mean_absolute_difference_in_changes_between_members_as_percent_of_their_mean_size": 16.7}, "r²SCAN-D4 against ωB97M-V": {"on_each_member's_sign": {"agree": 2, "disagree": 0}, "on_each_pair's_order": {"agree": 0, "disagree": 0, "too_close_to_tell": 1}, "mean_difference": -2.25, "mean_absolute_difference_as_percent_of_the_mean_size": 54.9, "mean_absolute_difference_in_changes_between_members_as_percent_of_their_mean_size": 50.0}, "ωB97M(2) against ωB97M-V": {"on_each_member's_sign": {"agree": 2, "disagree": 0}, "on_each_pair's_order": {"agree": 0, "disagree": 0, "too_close_to_tell": 1}, "mean_difference": -2.15, "mean_absolute_difference_as_percent_of_the_mean_size": 52.4, "mean_absolute_difference_in_changes_between_members_as_percent_of_their_mean_size": 16.7}, "CCSD(T) against ωB97M-V": {"on_each_member's_sign": {"agree": 2, "disagree": 0}, "on_each_pair's_order": {"agree": 0, "disagree": 0, "too_close_to_tell": 1}, "mean_difference": -1.65, "mean_absolute_difference_as_percent_of_the_mean_size": 40.2, "mean_absolute_difference_in_changes_between_members_as_percent_of_their_mean_size": 83.3}}}]}